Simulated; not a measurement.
{"formula": "C", "space_group": "P6_3/mmc", "property": "dilute substitutional solute", "of": {"solute": "O", "on_the_site_of": "C"}, "method": {"name": "r²SCAN+rVV10 supercell, relaxed in a fixed cell and corrected for its strain", "program": "dft", "known_error": "In pure non-magnetic metals, plain r²SCAN missed 22 measured heats of solution by 0.13 eV on average and up to 0.5, 32 changes of volume by 0.6 Å³ and up to 3.8, with transition metals' the worst, and 18 bindings with a vacancy by 0.07 eV and up to 0.2, and all three heats at saturation were 0.3 to 0.7 eV too high."}, "notes": ["One atom of O took the place of one of C in a supercell of 80 atoms that repeats every 9.3 Å, and the atoms were relaxed in the fixed cell. Each of two unlike sites was calculated.", "No site between the atoms was calculated. Each relaxation kept its starting symmetry, so a lower form with less would have been missed. Zero-point motion and the entropy of vibrations are left out.", "An element's sites are numbered in the order in which the structure lists them."], "caution": "Some of these results are doubtful; see the notes after them.", "structure": {"cell": {"a": 2.455, "c": 6.679}, "sites": [["C", "2b", 0, 0, 0.25], ["C", "2c", "1/3", "2/3", 0.25]], "relaxed_in": "r²SCAN+rVV10", "starting_structure": "a measured one from the Crystallography Open Database"}, "values": {"replaces": "C", "site": ["C", "2b", 0, 0, 0.25], "heat_of_solution_from_its_element_eV": 2.98, "heat_of_solution_at_saturation_eV": 5.05, "change_of_volume_Å3_per_solute_atom": -0.3, "strongest_binding_with_a_neighbouring_vacancy_eV": 7.03}, "ground_state": {"method": "r²SCAN+rVV10", "program": "dft", "energy_above_hull_meV_per_atom": 0, "magnetic_order": "none"}, "notes_on_the_results": {"notes": ["Its heat of solution on C1 is 2.98 eV, counted from O₂ molecules. It would be 3.02 eV on C2. At saturation the heat on C1 is 5.05 eV, with a chemical potential, counted from the element at 0 K, of −2.08 eV for O, in equilibrium with solid CO₂ from the Materials Project. The higher that is, the less dissolves.", "Relaxing moves the nearest atoms: 3 C by 0.06 Å outwards on average. By the cell's stress and the host's bulk modulus, each atom of O would shrink the crystal by 0.3 Å³, or 3% of a mean atom's volume. No moment was put on the solute.", "Its binding energy with a vacancy of C2 at 1.42 Å is 7.03 eV, so they attract. There the O moves 0.15 Å away from the empty site. That is counted from the solute and the vacancy in cells of their own, with every cell corrected for its strain.", "Only the neutral solute was calculated. The host's bands only touch or overlap slightly, so the real crystal may have a gap, and a charged solute may then cost less.", "The remaining notes are on the crystal's structure and ground state.", "The ground state's bands, in r²SCAN+rVV10, touch or overlap only slightly, and that functional can close a real gap."]}, "run_times": {"this_property": ["Choice of a supercell: 2 s on 16 vCPUs (Intel Xeon).", "r²SCAN+rVV10 single point, 7 runs: from 12 s (4 atoms, 4,800 k-points) to 2.9 min (80 atoms, 240 k-points) on 16 vCPUs (AMD EPYC), summing to 11 min.", "r²SCAN+rVV10 relaxation in a fixed cell, 8 runs (3×3×3 k-mesh): from 34 s (80 atoms, 5 steps) to 1.8 min (79 atoms, 19 steps) on 16 vCPUs (AMD EPYC), summing to 6.8 min.", "Together these used 4.9 vCPU-hours.", "Its runs, timed or not, include those on the perfect crystal, but not any shared ones behind its elements' energies and its competing phases."]}}